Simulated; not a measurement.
{"formula": "TiFeCoGa", "space_group": "F-43m", "property": "Raman spectrum", "method": {"name": "harmonic modes at Γ, from force constants, Born charges and Raman tensors by perturbation theory in r²SCAN, with Placzek's formula for a powder's areas at 532 nm and 300 K, off resonance", "program": "The DFT code, with our own scripts for the modes, their symmetries and their areas", "known_error": "In our tests on 40 insulators, half of 110 measured Raman lines were met within 1.4%, and nine in ten within 7%."}, "notes": ["Strongest means of largest area. Widths aren't calculated, and a narrow line may stand taller.", "Stability away from Γ wasn't calculated.", "The remaining notes are on the crystal's structure and ground state.", "r²SCAN puts the magnetic metals Cr, Fe and Co too low in energy beside many of their compounds, so one that has been made can seem unstable, most of all where that element is among its competing phases.", "In an intermetallic compound, boride, carbide or silicide of a transition metal, the gap in r²SCAN can be too wide as well as too narrow."], "caution": "Some of these results are doubtful; see the notes after them.", "values": {"lines_allowed_by_symmetry": 3, "strongest_line_cm-1": null, "strongest_line_percent_of_area": null, "strongest_line_efficiency_1e-9_per_cm_per_sr": null, "total_efficiency_1e-9_per_cm_per_sr": null, "lines": [{"frequency_cm-1": 247, "symmetry": "T2", "area_percent_of_strongest": null, "kinetic_energy_and_motion": "Ga 69%, Co 18%"}, {"frequency_cm-1": 277, "symmetry": "T2", "area_percent_of_strongest": null, "kinetic_energy_and_motion": "Co 57%, Fe 25%, Ti 17%"}, {"frequency_cm-1": 291, "symmetry": "T2", "area_percent_of_strongest": null, "kinetic_energy_and_motion": "Ti 53%, Fe 46%"}], "optical_modes_by_where_symmetry_allows_them": {"Raman and infrared": "3T2"}, "mean_electronic_permittivity": null}, "structure": {"cell": {"a": 5.758}, "sites": [["Ti", "4a", 0, 0, 0], ["Fe", "4c", 0.25, 0.25, 0.25], ["Co", "4d", 0.75, 0.75, 0.75], ["Ga", "4b", 0.5, 0.5, 0.5]], "relaxed_in": "r²SCAN", "starting_structure": "a calculated one from the Materials Project"}, "ground_state": {"method": "r²SCAN", "program": "dft", "energy_above_hull_meV_per_atom": 43, "magnetic_order": "none"}, "notes_on_the_results": {"notes": ["In r²SCAN the crystal has almost no gap, so any laser would be in resonance.", "In r²SCAN the gap is only 0.09 eV, under our limit of 0.1 eV, below which the response to a field may not be converged.", "In r²SCAN the least direct gap is only 0.09 eV, under our limit of 0.7 eV, below which a response of third order depends strongly on the gap, and may not be converged. So the lines' areas, the permittivity and any longitudinal frequency are unsettled, and nothing that rests on them counts as a value.", "By the unsettled areas, the line of largest area, at 277 cm⁻¹ and of symmetry T2, has an efficiency of 2788282 × 10⁻⁹ per cm and steradian, and 77% of the area of all the transverse lines. Together, they have 3602707 × 10⁻⁹ per cm and steradian.", "With a least direct gap of only 0.09 eV in r²SCAN, the Raman strengths are rough, and in our test a gap of 1.2 eV gave ZnO the wrong strongest line. They grow fast as a gap narrows, so any error in the gap shows in them, and a laser of 2.33 eV that is near the real gap, or above it, gives other strengths, by resonance.", "Polar modes are given at their transverse frequencies, with only the Raman area that is scattered within about 15 cm⁻¹ of those. Their longitudinal and oblique waves scatter at other frequencies, up to 329 cm⁻¹, and are left out of the lines, the total and the shares."]}, "run_times": {"this_property": ["r²SCAN DFPT Γ-point phonons with their ground state (4 atoms, 16×16×16 k-mesh): 3.3 min on 16 vCPUs (AMD EPYC).", "r²SCAN DFPT Γ-point phonons, permittivity and Born charges with their ground state (4 atoms, 9×9×9 k-mesh, 31×31×31 k-mesh for the density and further k-points of its own for the field's response): 1.7 min on 4 vCPUs (Intel Xeon).", "r²SCAN DFPT Raman tensors and χ⁽²⁾ with their ground state (4 atoms, 6×6×6 k-mesh, 19×19×19 k-mesh for the density and further k-points of its own for the field's response): 84 s on 16 vCPUs (AMD EPYC).", "Together these used 82 vCPU-minutes."]}}